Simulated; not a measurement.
{"formula": "Ca4C3S", "space_group": "P-1", "property": "orbital make-up of the electronic states", "method": {"name": "r²SCAN, with Löwdin's projections of the states", "program": "our DFT code", "known_error": "In our tests on 61 crystals, our DFT code and VASP agreed within 0.05 eV on a centre and 1 point on a share nine times in ten, but another choice of orbitals often changes a share by 10 to 60% of itself, and typically moves a centre by 0.1 eV, or by 0.3 for an early metal's d and 0.7 for a metal's p."}, "notes": ["Our DFT code projects the states on free atoms' orbitals, made orthogonal by Löwdin's method, and our own script averages over energy, so counts and shares are approximate.", "A shell's centre is the mean energy of the middle 80% of its filled states, over all its element's atoms, and its marks are the means around their 10% and 90% points. Its count includes its share of the bonds, so a formally empty shell has one too.", "Energies are from the Fermi level, and states are counted down to −17 eV. A shell may have gaps between its marks, so its centre is a mean and needn't be a level. Weight in a distant band can pull a mark far out, and the centre too.", "Densities of states are of both spins, and are converged to about 5%, except beside narrow peaks and in dips. Those at the Fermi level are averaged over about 0.1 eV, so beside a steep edge they take in its tail.", "The rest of the states lies in shells that aren't named, such as most elements' outer s, or in no orbital, as between the atoms. Most metals' empty p shells aren't projected on, so their neighbours' counts and shares take in part of that weight.", "The empty d shell of Ca is projected on for the shares, and not for the counts.", "The d shell of Ca is wide enough to take in part of the neighbours' states, so its weight at the Fermi level can be too high.", "The remaining notes are on the crystal's structure and ground state.", "r²SCAN can give a metal moments that are too large, or that the real one lacks, and can choose the wrong order."], "structure": {"cell": {"a": 3.893, "b": 6.047, "c": 7.232, "alpha": 76.49, "beta": 77, "gamma": 84.85}, "sites": [["Ca", "2i", 0.1961, 0.3455, 0.176], ["Ca", "2i", 0.4159, 0.1893, 0.701], ["C", "1a", 0, 0, 0], ["C", "2i", 0.1713, 0.7965, 0.0215], ["S", "1b", 0, 0, 0.5]], "relaxed_in": "r²SCAN", "starting_structure": "a calculated one from the Open Quantum Materials Database"}, "values": {"filled_shells": {"C 2p": {"electrons_per_atom": 3.6, "centre_eV": null, "lower_mark_eV": null, "upper_mark_eV": -2.0}, "S 3p": {"electrons_per_atom": 5.4, "centre_eV": -4.43, "lower_mark_eV": -5.2, "upper_mark_eV": -3.7}}, "states_at_the_fermi_level_per_eV_per_atom": 0.027, "mean_states_per_eV_per_atom_in_ranges_from_the_fermi_level": {"−1.5 to 0 eV": 0.17, "−0.3 to 0 eV": 0.049, "0 to 0.3 eV": 0.18, "0 to 1.5 eV": 0.44}, "shares_at_the_fermi_level_percent": {"Ca 3d": 64, "C 2p": 10, "S 3p": 2, "the rest": 24}, "states_at_the_fermi_level_per_eV_per_atom_of_its_element": {"Ca 3d": 0.034, "C 2p": 0.007, "S 3p": 0.005}}, "ground_state": {"method": "r²SCAN", "program": "our DFT code", "energy_above_hull_meV_per_atom": 112, "magnetic_order": "antiferromagnetic"}, "notes_on_the_results": {"notes": ["Part of C 2p lies far down, among the s bands, which pull its lower mark down to −11.1 eV, and can pull its centre too, which comes out at −4.97 eV, so neither is given as a value.", "Within 1.5 eV of the Fermi level the density of states, per eV and atom and averaged over about 0.1 eV, is highest (0.61) at +0.75 eV. Within 1.5 eV of the Fermi level it is lowest (0.020) at −0.05 eV.", "The remaining notes are on the crystal's structure and ground state.", "Each spin is spread over several atoms or lies between them. The spin density's absolute value adds up to 1.20 μB per formula unit, and the moments within atomic spheres, without their signs, to 0.18. The state that counts as parallel spins has a net moment of 0.50 μB per formula unit, though part of that state's own spin density is opposed, so that its absolute value adds up to 0.79."]}, "run_times": {"this_property": ["Our DFT code, r²SCAN single point with density of states, 2 runs (16 atoms, 120 k-points, 1,020-point k-mesh for the density of states, spin-polarised): 3.3 to 7.3 min each on 16 vCPUs (Intel Xeon).", "Of these, the runs added for the analysis of the shells (methods run: r²SCAN) used 53 vCPU-minutes.", "Of these, the runs added for the analysis of the Fermi level (methods run: r²SCAN) used 2.0 vCPU-hours.", "A calculation may also rest on runs that weren't added for it."]}}